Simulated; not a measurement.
{"formula": "VPt2Ag", "space_group": "P4/mmm", "property": "altermagnetism and spin splitting", "method": {"name": "r²SCAN", "program": "dft", "known_error": "Its classing of a given order agreed with a second analysis for all 137 antiferromagnets in our tests, so it is as sure as the calculated order and structure."}, "notes": ["In the calculated order, spins are opposed in half of the V–V pairs at 2.79 Å and in all at 3.94 Å. The real crystal's pattern can be another.", "The values leave out spin–orbit coupling.", "The remaining notes are on the crystal's structure and ground state.", "r²SCAN can give a metal moments that are too large, or that the real one lacks, and can choose the wrong order."], "caution": "The crystal's structure or ground state is in some doubt; see the notes after the results.", "structure": {"cell": {"a": 2.788, "c": 7.855}, "sites": [["V", "1a", 0, 0, 0], ["Pt", "2h", 0.5, 0.5, 0.2257], ["Ag", "1b", 0, 0, 0.5]], "relaxed_in": "r²SCAN", "starting_structure": "a calculated one from the Alexandria database"}, "values": {"is_altermagnet": false, "largest_spin_moment_within_a_sphere_μB": 1.27}, "ground_state": {"method": "r²SCAN", "program": "dft", "energy_above_hull_meV_per_atom": 46, "magnetic_order": "antiferromagnetic"}, "notes_on_the_results": {"notes": ["It isn't an altermagnet, since a translation takes one spin's atoms to the other's, which makes the two spins' bands the same at every k-point. None of the orders that were searched is one.", "The remaining notes are on the crystal's structure and ground state.", "In its magnetic order, a distortion strains the crystal by up to 0.5%, which is averaged out in the structure that is given."]}}